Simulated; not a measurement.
{"formula": "Sr2ScTaO6", "space_group": "Fm-3m", "property": "orbital make-up of the electronic states", "method": {"name": "r²SCAN, with Löwdin's projections of the states", "program": "our DFT code", "known_error": "In our tests on 61 crystals, our DFT code and VASP agreed within 0.05 eV on a centre and 1 point on a share nine times in ten, but another choice of orbitals often changes a share by 10 to 60% of itself, and typically moves a centre by 0.1 eV, or by 0.3 for an early metal's d and 0.7 for a metal's p."}, "notes": ["Our DFT code projects the states on free atoms' orbitals, made orthogonal by Löwdin's method, and our own script averages over energy, so counts and shares are approximate.", "A shell's centre is the mean energy of the middle 80% of its filled states, over all its element's atoms, and its marks are the means around their 10% and 90% points. Its count includes its share of the bonds, so a formally empty shell has one too.", "What a shell has below the lowest energy that is counted, as in the 2s bands of N, O and F, is left out, so its count can be short.", "Energies are from the valence-band top, and states are counted down to −12 eV. A shell may have gaps between its marks, so its centre is a mean and needn't be a level. Weight in a distant band can pull a mark far out, and the centre too.", "The shares of the highest filled and the lowest empty state are means over any states that are degenerate with them. Those within 0.3 eV can differ, since a flatter band nearby can outweigh that state.", "The rest of the states lies in shells that aren't named, such as most elements' outer s, or in no orbital, as between the atoms. Most metals' empty p shells aren't projected on, so their neighbours' counts and shares take in part of that weight.", "The empty d shell of Sr is projected on for the shares, and not for the counts.", "The d shells of Sr and Sc are wide enough to take in part of the neighbours' states, so their weight in the filled states can be too high.", "These states are calculated without spin–orbit coupling, which would split Ta 5d.", "The remaining notes are on the crystal's structure and ground state.", "In a wide-gap oxide of Ti, V, Nb, Ta, Mo or W, the gap in r²SCAN is typically 0 to 15% below the measured edge of absorption, by our tests."], "caution": "The crystal's structure or ground state is in some doubt; see the notes after the results.", "values": {"filled_shells": {"Sc 3d": {"electrons_per_atom": 1.2, "centre_eV": -2.73, "lower_mark_eV": -4.1, "upper_mark_eV": -1.2}, "Ta 5d": {"electrons_per_atom": 2.4, "centre_eV": -3.64, "lower_mark_eV": -4.2, "upper_mark_eV": -2.7}, "O 2p": {"electrons_per_atom": 5.1, "centre_eV": -2.05, "lower_mark_eV": -3.9, "upper_mark_eV": -0.6}}, "shares_within_0.3_eV_of_the_valence_band_top_percent": {"O 2p": 98, "Sr 4d": 2, "the rest": 1}, "shares_within_0.3_eV_of_the_conduction_band_bottom_percent": {"Ta 5d": 49, "Sc 3d": 36, "Sr 4d": 8, "O 2p": 5, "the rest": 2}, "shares_of_the_highest_filled_state_percent": {"O 2p": 99, "the rest": 1}, "shares_of_the_lowest_empty_state_percent": {"Ta 5d": 46, "Sc 3d": 38, "Sr 4d": 10, "O 2p": 4, "the rest": 1}}, "structure": {"cell": {"a": 8.093}, "sites": [["Sr", "8c", 0.25, 0.25, 0.25], ["Sc", "4a", 0, 0, 0], ["Ta", "4b", 0.5, 0.5, 0.5], ["O", "24e", 0.2558, 0, 0]], "relaxed_in": "r²SCAN", "starting_structure": "a guess, made by putting other elements into a known structure and scaling its cell"}, "ground_state": {"method": "r²SCAN", "program": "our DFT code", "energy_above_hull_meV_per_atom": 20, "magnetic_order": "none"}, "notes_on_the_results": {"notes": ["The remaining notes are on the crystal's structure and ground state.", "The crystal lies 20 meV per atom above another structure of this formula, one from the Materials Project in space group P2_1/c."]}, "run_times": {"this_property": ["Our DFT code, r²SCAN single point with density of states, 2 runs (10 atoms, 6×6×6 k-mesh, 12×12×12 k-mesh for the density of states): 6 s each on 16 vCPUs (AMD EPYC).", "Of these, the runs added for the analysis of the shells (methods run: r²SCAN) used 96 vCPU-seconds.", "Of these, the runs added for the analysis of the band edges (methods run: r²SCAN) used 96 vCPU-seconds.", "A calculation may also rest on runs that weren't added for it."]}}